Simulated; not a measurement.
{"formula": "CuGeO3", "space_group": "Pbam", "property": "Bader charges", "method": {"name": "r²SCAN+U (U = 3 eV on Cu), with Bader's analysis of the density", "program": "our DFT code", "known_error": "In our tests on over 100 crystals, our DFT code's and VASP's mean charges of an element differed by 0.01 e in the median, and by about 0.3 e at most, in perchlorates, where our DFT code's match a calculation with all the electrons."}, "notes": ["Sites are numbered by element in the order of the structure's list, and are given only where an element's atoms differ by 0.05 e or more.", "A Bader charge is not an oxidation state: in a salt it's usually smaller, and in an alloy it also counts how the atoms share the space.", "Our own script averages the atoms' charges, and gives any maximum of the density on a bond between two like atoms of a non-metal or metalloid to those atoms.", "The remaining notes are on the crystal's structure and ground state.", "A crystal with this formula and space group has been made, but this one began from another, predicted structure, and needn't have the same arrangement of atoms.", "In our tests on ten oxides and oxychlorides of divalent Cu, the gap in r²SCAN with a U missed measured ones by 0.4 eV on average, and was from 1.0 too narrow to 0.4 too wide.", "r²SCAN+U can choose the wrong magnetic order, or give one to a crystal that really has none."], "caution": "The crystal's structure or ground state is in some doubt; see the notes after the results.", "values": {"mean_charges_e": {"Cu": 1.25, "Ge": 2.49, "O": -1.25}, "charges_of_unlike_sites_e": {"Cu1": 1.28, "Cu2": 1.23, "O1": -1.21, "O2": -1.23, "O3": -1.23, "O4": -1.24, "O5": -1.28}, "mean_basin_volumes_Å3": {"Cu": 10.8, "Ge": 7.7, "O": 13.9}}, "structure": {"cell": {"a": 8.219, "b": 10.076, "c": 5.8}, "sites": [["Cu", "4e", 0, 0, 0.2487], ["Cu", "4f", 0, 0.5, 0.2493], ["Ge", "4g", 0.1525, 0.2637, 0], ["Ge", "4h", 0.2376, 0.7071, 0.5], ["O", "4g", 0.0152, 0.6279, 0], ["O", "4g", 0.1075, 0.0949, 0], ["O", "4h", 0.0553, 0.6184, 0.5], ["O", "4h", 0.0937, 0.1012, 0.5], ["O", "8i", 0.2388, 0.8097, 0.252]], "relaxed_in": "r²SCAN+U (U = 3 eV on Cu)", "starting_structure": "a calculated one from the Open Quantum Materials Database"}, "ground_state": {"method": "r²SCAN+U", "program": "our DFT code", "energy_above_hull_meV_per_atom": 14, "magnetic_order": "antiferromagnetic"}, "notes_on_the_results": {"notes": ["The remaining notes are on the crystal's structure and ground state.", "In rougher runs, whose k-points may differ, another magnetic order lies only 2.7 meV per Cu above the one that is given, and has a gap in r²SCAN+U that is about 0.4 eV narrower."]}, "run_times": {"this_property": ["Our DFT code, r²SCAN+U single point with Bader charges (80 atoms, 48 k-points, spin-polarised): 4.3 min on 16 vCPUs (Intel Xeon)."]}}